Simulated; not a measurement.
{"material": "amorphous Al₀.₆Sm₀.₄O₁.₅ on GaN", "family": "amorphous insulators on GaN and silicon carbide", "design": {"channel": "GaN", "host": "Al", "guest": "Sm", "share": 0.4, "nitrogen": 0}, "what": "one cell of amorphous Al₀.₆Sm₀.₄O₁.₅", "formula": "Al26Sm18O66", "method": "Quenched from the melt with the learned potential PET-MAD, which also gave the vibrations, and relaxed with its cell in r²SCAN (our DFT code). The gap with vibrations is from one snapshot, so its difference from the gap at rest is noisy. A gap is at Γ. It passes over one filled level for every 20 anions, and up to as many empty ones that are spread over fewer than ten atoms. The optical permittivity is from r²SCAN in VASP.", "check_against_measurements": {"summary": "Barriers for holes were compared with 18 photoemission values from three groups, mostly of simple oxides on GaN. A change of insulator within one group's values was 0.63 eV off, against 1.03 eV for predicting no change, but among the metal oxides alone it was hardly better than predicting no change. Barriers for electrons failed the same check (1.6 eV off, no better than no change), and oxynitrides, the interface's own dipole and the other properties are unchecked.", "properties": {"barrier for holes": {"bar": "missed, with an error in a change of 0.63 eV, where 0.5 was allowed and predicting no change gives 1.03", "least_change_taken_as_resolved": "0.65 eV"}}, "failed": {"barrier for electrons": "an error in a change of 1.63 eV, against a bar of 0.50 and 1.60 for predicting no change"}}, "known_limit": "Against 12 measured cases on GaN and SiC, ten of this method's conduction edges were within about 0.8 eV, as often high as low. MgO's was about 3 eV too low, and that of an oxide of Al and Ti 1.5 eV too high. So a change in the barrier for electrons between insulators was no better than predicting none. Where our DFT code holds a lanthanide's 4f shell in the core, it uses pslibrary's PAW files with an added f projector. That projector was set by agreement with VASP, so a repeat in VASP isn't wholly independent.", "caveats": ["The learned potential treated Sm as Y. DFT has Sm with its 4f shell in the core, so the edges leave out any 4f levels.", "By our own rule, a cell is partly crystallised if its cations' strongest Bragg peak is over half a perfect crystal's. Glassy ones have 0.15 to 0.4 of it, and some lie between.", "The hybrid's gaps of these glasses can miss those of real films by about 2 eV either way. Silica's is 9.9 eV against a measured 8.9 (Afanas'ev and Stesmans, 2000), and MgO's barriers on GaN are 2.3 eV for holes and 0.1 for electrons, against a measured 1.2 and 2.8 (Supardan and colleagues, 2019)."], "quench_ps": 14.4, "partly_crystallised": false, "density_g_cm3": 4.941, "optical_permittivity_zz": 3.213, "gap_ev": {"r2scan": 4.405, "hse06": 5.42, "dielectric_dependent_pbe0": 6.727, "dielectric_dependent_pbe0_with_vibrations": 5.851}, "cations": {"Al": {"anions_around": 4.231, "median_bond_angstrom": 1.784}, "Sm": {"anions_around": 6.667, "median_bond_angstrom": 2.375}}, "largest_force_left_ev_angstrom": 0.027, "structure_from_learned_potential": {"lattice_angstrom": [[11.269, 0.0, 0.0], [0.0, 11.269, 0.0], [0.0, 0.0, 11.269]], "sites_fractional": [["O", 0.5532, 0.7033, 0.4662], ["Al", 0.4552, 0.3315, 0.5426], ["O", 0.7481, 0.3054, 0.7358], ["O", 0.5094, 0.0937, 0.0731], ["Al", 0.3411, 0.4847, 0.3619], ["O", 0.4667, 0.5225, 0.2705], ["Al", 0.9521, 0.471, 0.4404], ["O", 0.7497, 0.0159, 0.0969], ["O", 0.1094, 0.1394, 0.5409], ["Al", 0.8546, 0.9012, 0.0654], ["O", 0.3618, 0.2037, 0.5991], ["Sm", 0.2577, 0.1848, 0.4157], ["O", 0.9012, 0.2031, 0.1766], ["Sm", 0.2041, 0.1963, 0.7089], ["O", 0.1707, 0.9626, 0.6755], ["O", 0.8313, 0.5761, 0.4597], ["O", 0.8529, 0.097, 0.8061], ["Sm", 0.0246, 0.6353, 0.8964], ["Al", 0.6574, 0.1121, 0.4612], ["O", 0.3854, 0.0402, 0.8221], ["O", 0.6775, 0.2851, 0.151], ["Al", 0.7465, 0.0598, 0.6952], ["Al", 0.8492, 0.8607, 0.5584], ["O", 0.776, 0.8985, 0.6921], ["Sm", 0.936, 0.1519, 0.4308], ["O", 0.356, 0.7744, 0.91], ["O", 0.9941, 0.9256, 0.1344], ["O", 0.7386, 0.1061, 0.3318], ["Al", 0.2333, 0.2718, 0.0088], ["Al", 0.8435, 0.5946, 0.6435], ["O", 0.5628, 0.4665, 0.4846], ["O", 0.0507, 0.015, 0.3423], ["Sm", 0.5054, 0.6011, 0.63], ["O", 0.9441, 0.7409, 0.2921], ["O", 0.9459, 0.5656, 0.0606], ["Sm", 0.5675, 0.9088, 0.1049], ["O", 0.5789, 0.9789, 0.4927], ["Sm", 0.517, 0.3858, 0.1083], ["O", 0.5787, 0.2374, 0.5058], ["Al", 0.4546, 0.6548, 0.9451], ["O", 0.5225, 0.8676, 0.2896], ["Al", 0.814, 0.6911, 0.357], ["Al", 0.0462, 0.4049, 0.6988], ["O", 0.29, 0.9903, 0.4725], ["O", 0.6946, 0.5418, 0.657], ["O", 0.1214, 0.8187, 0.8398], ["O", 0.2806, 0.3058, 0.8624], ["Sm", 0.2053, 0.8461, 0.0243], ["Al", 0.2319, 0.8212, 0.7223], ["O", 0.2106, 0.1108, 0.0197], ["O", 0.3314, 0.5552, 0.5062], ["O", 0.5767, 0.9072, 0.9007], ["O", 0.5285, 0.7041, 0.0731], ["Al", 0.7531, 0.1505, 0.1834], ["Sm", 0.7227, 0.7812, 0.8545], ["O", 0.9295, 0.7304, 0.6024], ["O", 0.2178, 0.4879, 0.2667], ["O", 0.1722, 0.3747, 0.6091], ["O", 0.1602, 0.6661, 0.0273], ["O", 0.0207, 0.2689, 0.7694], ["O", 0.1122, 0.3232, 0.0936], ["O", 0.392, 0.8394, 0.6957], ["Sm", 0.9845, 0.9472, 0.7699], ["Al", 0.8716, 0.2526, 0.8169], ["O", 0.892, 0.8635, 0.9171], ["O", 0.3617, 0.929, 0.1064], ["Al", 0.4097, 0.3953, 0.8434], ["Al", 0.1244, 0.9782, 0.5162], ["Al", 0.0722, 0.7122, 0.5314], ["O", 0.984, 0.4625, 0.2792], ["O", 0.286, 0.0857, 0.2508], ["O", 0.8785, 0.3323, 0.4412], ["O", 0.5644, 0.65, 0.827], ["O", 0.1925, 0.7017, 0.6308], ["O", 0.4057, 0.5085, 0.9514], ["Al", 0.1129, 0.3763, 0.2416], ["Sm", 0.3276, 0.899, 0.3025], ["Al", 0.6018, 0.8445, 0.4184], ["Sm", 0.4333, 0.0228, 0.6178], ["O", 0.921, 0.4584, 0.624], ["O", 0.5423, 0.3302, 0.9044], ["O", 0.1085, 0.8307, 0.4429], ["Sm", 0.0794, 0.6229, 0.1909], ["O", 0.6913, 0.6329, 0.2745], ["O", 0.6832, 0.5111, 0.0515], ["O", 0.1014, 0.2485, 0.3234], ["O", 0.7816, 0.1225, 0.5581], ["O", 0.4463, 0.418, 0.6896], ["Al", 0.668, 0.6509, 0.1168], ["Al", 0.572, 0.576, 0.371], ["Al", 0.4341, 0.8908, 0.8417], ["Sm", 0.8546, 0.3978, 0.1159], ["O", 0.7466, 0.7808, 0.0741], ["O", 0.9624, 0.9644, 0.565], ["O", 0.8404, 0.6266, 0.804], ["O", 0.0799, 0.5635, 0.485], ["O", 0.7613, 0.8221, 0.4338], ["O", 0.369, 0.3396, 0.4094], ["Al", 0.3547, 0.0975, 0.109], ["Al", 0.0423, 0.8673, 0.2888], ["O", 0.1746, 0.8063, 0.2229], ["O", 0.1123, 0.5316, 0.7563], ["Al", 0.2011, 0.5348, 0.5966], ["Sm", 0.7013, 0.4622, 0.8514], ["Sm", 0.5464, 0.1343, 0.8918], ["Sm", 0.0727, 0.1191, 0.1691], ["O", 0.5979, 0.0775, 0.7178], ["Sm", 0.7279, 0.3666, 0.5562], ["O", 0.8478, 0.3508, 0.9332], ["O", 0.361, 0.2681, 0.0981]]}, "structure_after_r2scan": {"lattice_angstrom": [[11.311, -0.096, -0.015], [-0.096, 11.393, -0.095], [-0.015, -0.095, 11.644]], "sites_fractional": [["O", 0.5492, 0.7097, 0.465], ["Al", 0.4583, 0.3298, 0.553], ["O", 0.7422, 0.311, 0.7308], ["O", 0.5072, 0.0971, 0.0722], ["Al", 0.3452, 0.4796, 0.3699], ["O", 0.4676, 0.5205, 0.2806], ["Al", 0.9554, 0.4734, 0.4176], ["O", 0.746, 0.0169, 0.1087], ["O", 0.1046, 0.1332, 0.5417], ["Al", 0.8498, 0.9067, 0.0725], ["O", 0.3637, 0.2053, 0.606], ["Sm", 0.2544, 0.1889, 0.4202], ["O", 0.8984, 0.1994, 0.1912], ["Sm", 0.199, 0.1931, 0.7081], ["O", 0.1715, 0.9578, 0.668], ["O", 0.8284, 0.5607, 0.435], ["O", 0.8504, 0.1028, 0.793], ["Sm", 0.0482, 0.6159, 0.8908], ["Al", 0.6527, 0.1154, 0.4654], ["O", 0.3816, 0.0321, 0.8207], ["O", 0.6784, 0.2836, 0.1511], ["Al", 0.7448, 0.0558, 0.689], ["Al", 0.8457, 0.8565, 0.5557], ["O", 0.7788, 0.8958, 0.689], ["Sm", 0.9314, 0.1506, 0.4257], ["O", 0.3641, 0.7783, 0.9212], ["O", 0.9838, 0.923, 0.1475], ["O", 0.7259, 0.1173, 0.3356], ["Al", 0.2352, 0.2667, 0.0096], ["Al", 0.8507, 0.6065, 0.6678], ["O", 0.5653, 0.4781, 0.4895], ["O", 0.0575, 0.0098, 0.3462], ["Sm", 0.5013, 0.611, 0.6331], ["O", 0.9437, 0.7346, 0.2932], ["O", 0.9618, 0.5567, 0.0539], ["Sm", 0.5633, 0.9085, 0.1059], ["O", 0.5761, 0.9792, 0.4894], ["Sm", 0.5185, 0.3881, 0.1131], ["O", 0.5818, 0.2416, 0.5145], ["Al", 0.4546, 0.6555, 0.9473], ["O", 0.5239, 0.8671, 0.29], ["Al", 0.8124, 0.6873, 0.3552], ["Al", 0.0454, 0.403, 0.6827], ["O", 0.2849, 0.9929, 0.4727], ["O", 0.7005, 0.5658, 0.6621], ["O", 0.124, 0.812, 0.8325], ["O", 0.2825, 0.3017, 0.8679], ["Sm", 0.2049, 0.8539, 0.0212], ["Al", 0.2248, 0.8179, 0.7127], ["O", 0.2134, 0.1077, 0.0216], ["O", 0.3284, 0.5545, 0.5071], ["O", 0.5733, 0.9121, 0.9006], ["O", 0.5297, 0.6968, 0.0743], ["Al", 0.7485, 0.1516, 0.1911], ["Sm", 0.7237, 0.7876, 0.8608], ["O", 0.9236, 0.7253, 0.5919], ["O", 0.2241, 0.4779, 0.2733], ["O", 0.1647, 0.369, 0.5895], ["O", 0.1745, 0.6671, 0.0265], ["O", 0.0163, 0.2758, 0.76], ["O", 0.1152, 0.3193, 0.0936], ["O", 0.3861, 0.8272, 0.7015], ["Sm", 0.9813, 0.9453, 0.7664], ["Al", 0.8668, 0.2574, 0.8043], ["O", 0.8879, 0.8927, 0.9264], ["O", 0.3598, 0.9344, 0.1134], ["Al", 0.4076, 0.3969, 0.8442], ["Al", 0.1201, 0.9746, 0.5115], ["Al", 0.067, 0.7093, 0.5223], ["O", 0.9889, 0.4545, 0.2688], ["O", 0.2881, 0.091, 0.2518], ["O", 0.9009, 0.3373, 0.4591], ["O", 0.5638, 0.6514, 0.8336], ["O", 0.1829, 0.7007, 0.6218], ["O", 0.3994, 0.5124, 0.9445], ["Al", 0.1177, 0.3705, 0.2385], ["Sm", 0.3246, 0.9, 0.3057], ["Al", 0.602, 0.8464, 0.4151], ["Sm", 0.4275, 0.0166, 0.6187], ["O", 0.9152, 0.4717, 0.649], ["O", 0.5389, 0.3358, 0.9066], ["O", 0.1082, 0.8256, 0.4377], ["Sm", 0.0901, 0.62, 0.1877], ["O", 0.6849, 0.6408, 0.2739], ["O", 0.69, 0.5139, 0.0552], ["O", 0.1004, 0.2475, 0.32], ["O", 0.779, 0.1121, 0.5551], ["O", 0.4506, 0.4185, 0.6942], ["Al", 0.6692, 0.6526, 0.1194], ["Al", 0.5723, 0.5819, 0.3753], ["Al", 0.4326, 0.8866, 0.8406], ["Sm", 0.8591, 0.392, 0.1092], ["O", 0.7482, 0.7811, 0.0743], ["O", 0.9621, 0.9554, 0.56], ["O", 0.8577, 0.6451, 0.815], ["O", 0.0748, 0.5604, 0.48], ["O", 0.7604, 0.8183, 0.4327], ["O", 0.3777, 0.3412, 0.4218], ["Al", 0.3554, 0.1003, 0.1134], ["Al", 0.0387, 0.8636, 0.2897], ["O", 0.1686, 0.8109, 0.2177], ["O", 0.1341, 0.5194, 0.7404], ["Al", 0.1975, 0.5313, 0.5886], ["Sm", 0.6955, 0.464, 0.852], ["Sm", 0.5447, 0.1345, 0.8901], ["Sm", 0.0735, 0.1125, 0.172], ["O", 0.5979, 0.0688, 0.7166], ["Sm", 0.735, 0.3861, 0.5542], ["O", 0.8443, 0.3443, 0.9265], ["O", 0.3591, 0.2678, 0.0999]]}, "run_times": ["r²SCAN and HSE06 on the channel's crystal in our DFT code (4 atoms): 11 s on 16 vCPUs (Intel Xeon).", "melt, quench and vibrations of the glass with PET-MAD, 6 runs (110 atoms): 822 to 924 s each on 4 vCPUs (Intel Xeon).", "r²SCAN relaxation of the glass in our DFT code, 6 runs (110 atoms): 108 to 467 s each on 16 vCPUs (AMD EPYC, Intel Xeon).", "levels of the glass in our DFT code, once with HSE06 and twice with dielectric-dependent PBE0, 6 runs (110 atoms): 284 to 416 s each on 16 vCPUs (Intel Xeon).", "melt and quench of the insulator on the channel with PET-MAD, 10 runs (297 atoms): 1,193 to 1,898 s each on 16 vCPUs (AMD EPYC).", "r²SCAN relaxation of the stack in our DFT code, 10 runs (387 atoms): 485 to 856 s each on 16 vCPUs (AMD EPYC, Intel Xeon)."]}